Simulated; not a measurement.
{"formula": "C6H7ClCoN2O3", "space_group": "P2_1/c", "property": "orbital make-up of the electronic states", "method": {"name": "r²SCAN+rVV10, with Löwdin's projections of the states", "program": "our DFT code", "known_error": "In our tests on 61 crystals, our DFT code and VASP agreed within 0.05 eV on a centre and 1 point on a share nine times in ten, but another choice of orbitals often changes a share by 10 to 60% of itself, and typically moves a centre by 0.1 eV, or by 0.3 for an early metal's d and 0.7 for a metal's p."}, "notes": ["Our DFT code projects the states on free atoms' orbitals, made orthogonal by Löwdin's method, and our own script averages over energy, so counts and shares are approximate.", "A shell's centre is the mean energy of the middle 80% of its filled states, over all its element's atoms, and its marks are the means around their 10% and 90% points. Its count includes its share of the bonds, so a formally empty shell has one too.", "What a shell has below the lowest energy that is counted, as in the 2s bands of N, O and F, is left out, so its count can be short.", "Energies are from the valence-band top, and states are counted down to −12 eV. A shell may have gaps between its marks, so its centre is a mean and needn't be a level. Weight in a distant band can pull a mark far out, and the centre too.", "The shares of the highest filled and the lowest empty state are means over any states that are degenerate with them. Those within 0.3 eV can differ, since a flatter band nearby can outweigh that state.", "The rest of the states lies in shells that aren't named, such as most elements' outer s, or in no orbital, as between the atoms. Most metals' empty p shells aren't projected on, so their neighbours' counts and shares take in part of that weight.", "The remaining notes are on the crystal's structure and ground state.", "Without a U, the gap in r²SCAN+rVV10 of a compound with moments on an open d shell can be several times too narrow.", "r²SCAN+rVV10 can choose the wrong magnetic order, or give one to a crystal that really has none."], "structure": {"cell": {"a": 7.282, "b": 9.943, "c": 12.873, "beta": 120.11}, "sites": [["Co", "4e", 0.1529, 0.2015, 0.2673], ["C", "4e", 0.1574, 0.5943, 0.7942], ["C", "4e", 0.1652, 0.6184, 0.1418], ["C", "4e", 0.2457, 0.6058, 0.4749], ["C", "4e", 0.2678, 0.6977, 0.8902], ["C", "4e", 0.4412, 0.6334, 0.5757], ["C", "4e", 0.468, 0.6747, 0.9877], ["O", "4e", 0.0529, 0.1353, 0.392], ["O", "4e", 0.0376, 0.115, 0.7775], ["O", "4e", 0.2628, 0.0055, 0.2949], ["N", "4e", 0.1567, 0.6919, 0.3827], ["N", "4e", 0.4467, 0.2434, 0.9177], ["H", "4e", 0.123, 0.1849, 0.4689], ["H", "4e", 0.1761, 0.5813, 0.0651], ["H", "4e", 0.1594, 0.5147, 0.4688], ["H", "4e", 0.2319, 0.5432, 0.2125], ["H", "4e", 0.2544, 0.7121, 0.1749], ["H", "4e", 0.4417, 0.0878, 0.5102], ["H", "4e", 0.4939, 0.0673, 0.847], ["Cl", "4e", 0.286, 0.2359, 0.1363]], "relaxed_in": "r²SCAN+rVV10", "starting_structure": "a measured one from the Crystallography Open Database"}, "values": {"filled_shells": {"Co 3d": {"electrons_per_atom": 7.2, "centre_eV": -1.94, "lower_mark_eV": -4.8, "upper_mark_eV": -0.1}, "C 2p": {"electrons_per_atom": 2.4, "centre_eV": -6.19, "lower_mark_eV": -9.4, "upper_mark_eV": -2.5}, "O 2p": {"electrons_per_atom": 4.7, "centre_eV": -4.63, "lower_mark_eV": -8.3, "upper_mark_eV": -1.9}, "N 2p": {"electrons_per_atom": 3.3, "centre_eV": -5.51, "lower_mark_eV": -9.3, "upper_mark_eV": -2.6}, "H 1s": {"electrons_per_atom": 0.6, "centre_eV": -6.16, "lower_mark_eV": -8.8, "upper_mark_eV": -3.0}, "Cl 3p": {"electrons_per_atom": 5.6, "centre_eV": -2.24, "lower_mark_eV": -3.8, "upper_mark_eV": -1.3}}, "shares_within_0.3_eV_of_the_valence_band_top_percent": {"Co 3d": 84, "O 2p": 4, "Cl 3p": 4, "C 2p": 3, "N 2p": 2, "the rest": 1}, "shares_within_0.3_eV_of_the_conduction_band_bottom_percent": {"Co 3d": 36, "N 2p": 28, "C 2p": 26, "O 2p": 5, "Cl 3p": 1, "the rest": 3}, "shares_of_the_highest_filled_state_percent": {"Co 3d": 83, "O 2p": 6, "Cl 3p": 4, "C 2p": 4, "N 2p": 3, "the rest": 1}, "shares_of_the_lowest_empty_state_percent": {"N 2p": 38, "C 2p": 32, "Co 3d": 20, "O 2p": 6, "Cl 3p": 1, "the rest": 3}}, "ground_state": {"method": "r²SCAN+rVV10", "program": "our DFT code", "energy_above_hull_meV_per_atom": 227, "magnetic_order": "antiferromagnetic"}, "notes_on_the_results": {"notes": ["The remaining notes are on the crystal's structure and ground state.", "Its volume ends 7% smaller than in the measured structure from which it began. The calculation leaves out thermal and zero-point expansion."]}, "run_times": {"this_property": ["Our DFT code, r²SCAN+rVV10 single point with density of states (160 atoms, 3×3×3 k-mesh, 150-point k-mesh for the density of states, spin-polarised): 18 min on 16 vCPUs (AMD EPYC)."]}}